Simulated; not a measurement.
{"formula": "C5H5AgN2O2", "space_group": "P2_1/c", "property": "electric field gradients and quadrupole couplings", "method": {"name": "r²SCAN+rVV10", "program": "dft", "known_error": "In our tests on 74 crystals, 83 quadrupole couplings of various elements lay typically 10% from the measured ones, and within 25% four times in five, though small ones can be far off."}, "notes": ["The gradients are for atoms at rest. Vzz is the tensor's principal value of largest size. A coupling is the size of eQVzz/h, for the isotope's tabulated quadrupole moment Q (Stone, IAEA, INDC(NDS)-0833, 2021). A site's number counts its element's sites in the structure's order.", "Our tests had no ²H, and no ¹⁴N in a molecule. Where water or a CH₃, NH₃ or NH₄ group turns, a measured coupling is an average, and can be far smaller.", "The remaining notes are on the crystal's structure and ground state.", "r²SCAN+rVV10 puts Cu's and Ag's filled d levels too high, so such a compound's gap is typically 0.6 to 1.1 eV too narrow, and can close."], "structure": {"cell": {"a": 8.818, "b": 12.943, "c": 5.13, "beta": 105.57}, "sites": [["Ag", "4e", 0.2286, 0.1875, 0.312], ["C", "4e", 0.0097, 0.1281, 0.8155], ["C", "4e", 0.1296, 0.5947, 0.9143], ["C", "4e", 0.339, 0.5707, 0.6673], ["C", "4e", 0.4048, 0.6582, 0.0484], ["C", "4e", 0.4948, 0.5969, 0.7277], ["O", "4e", 0.012, 0.6601, 0.4652], ["O", "4e", 0.1415, 0.1193, 0.7667], ["N", "4e", 0.2839, 0.6105, 0.8722], ["N", "4e", 0.4654, 0.1515, 0.5337], ["H", "4e", 0.1158, 0.5124, 0.9535], ["H", "4e", 0.1237, 0.6366, 0.0959], ["H", "4e", 0.2631, 0.5279, 0.503], ["H", "4e", 0.394, 0.694, 0.232], ["H", "4e", 0.4194, 0.0831, 0.8834]], "relaxed_in": "r²SCAN+rVV10", "starting_structure": "a measured one from the Crystallography Open Database"}, "values": {"sites": {"Ag": {"Vzz_1e21_V_per_m2": -17.4, "asymmetry": 0.2}, "C1": {"Vzz_1e21_V_per_m2": 3.78, "asymmetry": 0.22}, "C2": {"Vzz_1e21_V_per_m2": 3.56, "asymmetry": 0.24}, "C3": {"Vzz_1e21_V_per_m2": -2.46, "asymmetry": 0.49}, "C4": {"Vzz_1e21_V_per_m2": -1.89, "asymmetry": 0.26}, "C5": {"Vzz_1e21_V_per_m2": -2.1, "asymmetry": 0.02}, "O1": {"Vzz_1e21_V_per_m2": -10.3, "asymmetry": 0.78, "isotope": "17O", "quadrupole_coupling_size_MHz": 6.37, "highest_NQR_line_MHz": 1.75}, "O2": {"Vzz_1e21_V_per_m2": -12.2, "asymmetry": 0.54, "isotope": "17O", "quadrupole_coupling_size_MHz": 7.56, "highest_NQR_line_MHz": 2.16}, "N1": {"Vzz_1e21_V_per_m2": -4.58, "asymmetry": 0.16, "Vzz_axis": "at 86° to its shortest bond (to C)", "isotope": "14N", "quadrupole_coupling_size_MHz": 2.26, "highest_NQR_line_MHz": 1.79}, "N2": {"Vzz_1e21_V_per_m2": -4.6, "asymmetry": 0.49, "Vzz_axis": "at 52° to its shortest bond (to C)", "isotope": "14N", "quadrupole_coupling_size_MHz": 2.28, "highest_NQR_line_MHz": 1.98}, "H1": {"Vzz_1e21_V_per_m2": 2.53, "asymmetry": 0.1, "isotope": "2H", "quadrupole_coupling_size_MHz": 0.175, "highest_NQR_line_MHz": 0.136}, "H2": {"Vzz_1e21_V_per_m2": 2.61, "asymmetry": 0.11, "isotope": "2H", "quadrupole_coupling_size_MHz": 0.18, "highest_NQR_line_MHz": 0.14}, "H3": {"Vzz_1e21_V_per_m2": 2.85, "asymmetry": 0.11, "isotope": "2H", "quadrupole_coupling_size_MHz": 0.197, "highest_NQR_line_MHz": 0.153}, "H4": {"Vzz_1e21_V_per_m2": 2.89, "asymmetry": 0.1, "isotope": "2H", "quadrupole_coupling_size_MHz": 0.2, "highest_NQR_line_MHz": 0.155}, "H5": {"Vzz_1e21_V_per_m2": 2.94, "asymmetry": 0.07, "isotope": "2H", "quadrupole_coupling_size_MHz": 0.203, "highest_NQR_line_MHz": 0.156}}}, "ground_state": {"method": "r²SCAN+rVV10", "program": "dft", "energy_above_hull_meV_per_atom": 234, "magnetic_order": "none"}, "notes_on_the_results": {"notes": ["By Löwdin's projections, N1's p orbital along the axis of Vzz holds 1.45 electrons, and the two across it 1.20 each on average; N2's p orbital along the axis of Vzz holds 1.52 electrons, and the two across it 1.23 each on average. These counts move charge from anions to cations, so they compare only between sites with like neighbours, and to about 0.03 electron. In our tests such counts followed large changes of a gradient, but not always those of about 10%.", "The remaining notes are on the crystal's structure and ground state.", "Its volume ends 6% smaller than in the measured structure from which it began. The calculation leaves out thermal and zero-point expansion."]}, "run_times": {"this_property": ["r²SCAN+rVV10 single point with electric field gradients (60 atoms, 80 k-points): 26 s on 16 vCPUs (AMD EPYC).", "r²SCAN+rVV10 single point (60 atoms, 80 k-points): 48 s on 16 vCPUs (AMD EPYC).", "Together these used 20 vCPU-minutes."]}}